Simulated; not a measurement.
{"formula": "Ag2HgMnCl6", "space_group": "R3", "property": "band gap", "method": {"name": "HSE06, without phonons or spin–orbit coupling, but for the values that name the coupling", "program": "dft", "known_error": "We have no test on such magnets, and in our tests on 44 magnetic insulators of 3d metals HSE06 missed the measured gap by 0.7 eV on average."}, "notes": ["Whether the gap is direct is judged in the zone of the magnetic cell, which is twice as large as the crystal's primitive cell and folds its bands.", "Excitations within a partly filled d shell can absorb light far below this gap.", "That is with the moments along c, and is only an estimate, since a magnet's band edges may be other states in the two methods.", "The remaining notes are on the crystal's structure and ground state.", "r²SCAN+U+rVV10 can choose the wrong magnetic order, or give one to a crystal that really has none."], "values": {"band_gap_eV": 2.51, "gap_type": "indirect", "least_direct_gap_eV": 2.54, "band_gap_with_spin_orbit_eV": 2.46, "sizes_of_the_largest_moments_within_atomic_spheres_μB": {"Mn": 4.45}}, "structure": {"cell": {"a": 6.847, "c": 17.02}, "sites": [["Ag", "3a", 0, 0, 0], ["Ag", "3a", 0, 0, 0.443], ["Hg", "3a", 0, 0, 0.1859], ["Mn", "3a", 0, 0, 0.7516], ["Cl", "9b", 0.0348, 0.6975, 0.3493], ["Cl", "9b", 0.043, 0.3707, 0.52]], "relaxed_in": "r²SCAN+U+rVV10 (U = 1.7 eV on Mn)", "starting_structure": "a calculated one from the Alexandria database"}, "ground_state": {"method": "r²SCAN+U+rVV10", "program": "dft", "energy_above_hull_meV_per_atom": 43, "band_gap_eV": 1.47, "band_gap_with_spin_orbit_eV": 1.42, "magnetic_order": "antiferromagnetic"}, "notes_on_the_results": {"notes": ["The gap with spin–orbit coupling is HSE06's, less the 0.05 eV that the coupling takes from the gap in r²SCAN+U+rVV10 on this structure."]}, "run_times": {"this_property": ["HSE06 single point with band energies (20 atoms, 18 k-points, bands at 7 k-points, spin-polarised): 4.8 min on 16 vCPUs (Intel Xeon)."]}}